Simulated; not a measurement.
{"fragment": "MoO2(HBr)(NH2)Br", "formula": "MoH3NO2Br2", "face": "β-Mo₂N(001)", "about": "Part of a network of reactions for the thermal atomic layer deposition of Mo2N on itself. The slab was cut from the crystal at rev-vdW-DF2's lattice (a = 4.244, c = 7.987 Å), and is 10.3 Å thick, with its lowest 67% of atoms held and Mo and N outermost. In rev-vdW-DF2 it had the lowest surface energy of 12 endings with the film's own formula, of 8 low-index faces that aren't polar, each in its smallest cell. In rev-vdW-DF2's tests of this slab with Cl, CO and an adatom, a finer k-mesh than the energies' moved an energy of adsorption by up to 0.03 eV (1.3%), a wider cell (where the site was the same) by 0.01 eV (0.4%), and more held layers by 0.01 eV (0.6%), where the percentages are of those energies' mean size. In rev-vdW-DF2 3.5% of the bulk crystal's phonon modes are imaginary, down to 125i cm⁻¹, so it may distort, though this slab didn't. By that functional's static energies this ending would take up more N wherever the film is stable, so a lone fragment here binds to a face that would probably be partly covered. Vibrations are taken on a rigid slab, so by the reduced mass the stretch of a bond to one of its N, other than H's, can be a quarter or more too low. The film is taken to be this form of the crystal, though it may grow in another, or be amorphous.", "method": "Plane-wave PAW DFT. rev-vdW-DF2 made the structures and vibrations, from starts that learned potentials proposed, and r²SCAN+rVV10, optB88-vdW and RPBE are single points on those structures. optB88-vdW is close kin to rev-vdW-DF2, so their agreement shows little, and RPBE has no dispersion, so it binds large fragments too weakly. A star marks what is adsorbed. Each fragment is alone in its cell on a clean face, where a film that grows is crowded and rough. Energies are electronic, with no zero-point energy unless they say so. The slab is Mo72N36, with its lowest 72 atoms held, in a cell of 1.08 nm² by 27.5 Å, with a dipole correction. Its k-mesh is 2×2 shifted for structures and 3×3 shifted for energies, which are extrapolated from a Gaussian smearing of 0.2 eV. Each energy had a search for lower electronic states. rev-vdW-DF2's also tested for a magnet, and the other methods have spin only where it found one. Free molecules and solids were relaxed in rev-vdW-DF2 too, in cells and meshes of their own, and each method has one cutoff for them and the slab. Atoms count as bonded within 1.22 times the sum of their covalent radii plus 0.1 Å, and hollows of different stacking aren't told apart. Wavenumbers are with the slab held still, so by the reduced mass the stretch of a bond to one of its atoms is too low, by up to about half where that atom is much the lighter.", "search": "The learned potential PET-MAD relaxed 112 starts, which were made by docking it at random sites. It then tried 96 changes to the lowest. Another learned potential relaxed 144 more starts. DFT relaxed 2 of the proposed structures.", "known_errors": ["Against 9 binding energies of H, O and small molecules on Ru, Rh and Ir, derived from measurements, the mean absolute error was 0.33 eV (29% of the mean size) in rev-vdW-DF2, 0.49 (43%) in r²SCAN+rVV10, 0.33 (29%) in optB88-vdW and 0.29 (25%) in RPBE. In rev-vdW-DF2, all of them were too strong. RPBE's error is mostly that of NH₃ and two alkanes, which it binds too weakly or not at all. In rev-vdW-DF2, 7 differences between them of over 0.2 eV (0.61 on average) were 25% off, and 100% had the right sign. So rev-vdW-DF2 missed our pass mark (0.2 eV and 25%, with differences under 50% off and 85% right in sign). Trends between faces are barely tested. No measured case had a halogen, a precursor or a large ligand, or was on Mo or a compound.", "In all 26 whole reactions that were checked against tabulated enthalpies (of metal halides, carbonyls and RuO₄), all four methods put the way from the gaseous precursor to the film too far uphill, by a mean 1.6 to 1.9 eV a molecule (47% to 57% of the mean size). Their spread doesn't show this error, and how it's shared among the steps is unknown.", "A random 75 early fragments were searched again, about three times as hard and from another seed. In rev-vdW-DF2 that found a state over 0.1 eV lower (3% of a mean formation energy) in 6 of them, by at most 0.8 eV. The larger ones among them had had about 50 to 65 starts on PET-MAD, where later ones have 112."], "first_starts_that_became_something_else_on_PET-MAD": {"MoO2(NH2)Br* + Br* + H*": 24, "MoO2(NH2)Br2* + H*": 23, "MoO2(NH2)* + 2 Br* + H*": 18, "MoO(NH2)(OH)Br* + Br*": 13, "others": 32}, "formation_energy_eV": {"reaction": "Mo(solid) + 2 HBr(g) + NH3(g) + 2 H2O(g) → MoO2(HBr)(NH2)Br* + 3 H2(g)", "rev-vdW-DF2": -5.89, "r²SCAN+rVV10": -6.34, "optB88-vdW": -6.26, "RPBE": -3.86, "range": "2.48 eV, 44% of their mean size (0.45 eV without RPBE)", "signs": "agree"}, "in_rev-vdW-DF2": {"bonded": "Mo to 4 Mo; Br to 1 Mo; N to 1 Mo; O to 1 Mo (×2)", "bonds_to_the_slab_Å": {"Mo1–Mo(s)": [2.69, 2.74, 2.91, 2.92], "Br4–Mo(s)": [2.64], "N5–Mo(s)": [2.15], "O8–Mo(s)": [1.99], "O9–Mo(s)": [1.98]}, "own_bonds_Å": {"Mo1–Br2": 2.99, "Br2–H3": 1.44, "Mo1–Br4": 2.73, "Mo1–N5": 2.17, "N5–H6": 1.02, "N5–H7": 1.02, "Mo1–O8": 1.85, "Mo1–O9": 1.87}, "bader_charge_e": -1.37, "bader_charges_e": {"Mo1": 1.49, "Br2": -0.08, "H3": 0.15, "Br4": -0.55, "N5": -1.18, "H6": 0.36, "H7": 0.36, "O8": -0.96, "O9": -0.96}, "work_function_eV": {"clean": 4.15, "with_it": 3.88}, "d_band_centre_of_the_bonded_atoms_when_clean_eV": -0.3, "largest_move_of_a_slab_atom_Å": 0.14, "wavenumbers_cm-1": "26 30 62 72 88 100 134 138 156 218 227 244 261 304 381 421 472 495 593 656 677 740 749 1483 2491 3356 3447", "structure_Å": "Mo1 0.00 0.00 1.70; Br2 -0.43 0.10 4.66; H3 0.32 -1.12 4.85; Br4 1.96 -1.78 2.37; N5 1.64 1.40 1.93; H6 1.37 2.29 2.38; H7 2.52 1.09 2.34; O8 -1.18 1.43 1.81; O9 -1.19 -1.44 1.76; Mo(s) 1.65 1.46 -0.22; Mo(s) -1.28 -1.47 -0.22; Mo(s) 1.64 -1.44 -0.22; Mo(s) -1.25 1.47 -0.17"}, "doubts": ["Some of these results are doubtful; see the notes after them."], "notes_on_the_results": {"doubts": ["In DFT 1 of its 2 starts didn't stay whole, and the lowest of those became MoO(NH2)(OH)Br2*, so this minimum may be a high and short-lived one, whose energy is no guide to how strongly the face binds it."]}, "run_times": ["a search for a fragment's poses with the learned potential PET-MAD (117 atoms): 1,627 s on 16 vCPUs (AMD EPYC).", "relaxations with a learned potential, and not DFT (117 atoms): 43 s on one shared H100.", "rev-vdW-DF2 relaxation of a slab, 3 runs (108 to 117 atoms): 56 to 644 s each on 16 vCPUs (AMD EPYC, Intel Xeon).", "rev-vdW-DF2 single point on a slab, with a search for lower electronic states, 3 runs (108 to 117 atoms): 31 to 1,487 s each on 16 vCPUs (AMD EPYC, Intel Xeon).", "r²SCAN+rVV10 single point on a slab, with a search for lower electronic states, 2 runs (108 to 117 atoms): 227 to 446 s each on 16 vCPUs (AMD EPYC).", "optB88-vdW single point on a slab, with a search for lower electronic states, 2 runs (108 to 117 atoms): 79 to 95 s each on 16 vCPUs (AMD EPYC, Intel Xeon).", "RPBE single point on a slab, with a search for lower electronic states, 2 runs (108 to 117 atoms): 122 to 227 s each on 16 vCPUs (Intel Xeon).", "rev-vdW-DF2 force constants of an adsorbate by finite differences in the DFT code, 2 runs (117 atoms): 451 to 653 s each on 16 vCPUs (AMD EPYC)."]}